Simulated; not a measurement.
{"formula": "Ti2GeSi3", "space_group": "C222_1", "property": "surface energy and work function", "of": {"face": "(1 3 0)", "termination": "Ti2GeSi3, with Ti2GeSi3 at 1.19 Å beneath it as cut"}, "method": {"name": "r²SCAN on a slab", "program": "dft", "known_error": "In our r²SCAN tests, work functions were 0.2 eV too low on average and up to 0.7 (37 faces of 16 crystals), and five elements' mean surface energies within 21% of measurement; compounds' are untested."}, "notes": ["The surface stress is rough: in our test on one face of a metal, it went from 0.8 to 1.9 N/m with the mesh and the thickness.", "The cut breaks 22.3 Ti–Si (2.56 to 2.82 Å), 8.3 Ge–Si (2.59 to 2.82 Å), 8.3 Ti–Ti (3.22 to 3.24 Å), 5.6 Si–Si (2.73 to 2.82 Å) and 5.6 Ti–Ge (2.78 to 2.80 Å) bonds per nm², for the two new faces together.", "The slab is bare and stoichiometric. A learned potential (PET-OMat) chose its cut and starting positions, from which r²SCAN relaxed it. A reconstruction may have been missed, and no other thickness was tried."], "values": {"surface_energy_J_per_m2": 1.7, "work_function_eV": 4.14, "tensile_surface_stress_averaged_over_directions_N_per_m": 1.1, "outer_atoms_move_out_from_slab_middle_A": {"Si": -0.1, "Ti": -0.09, "Ge": 0.06}}, "structure": {"cell": {"a": 4.843, "b": 8.335, "c": 8.581}, "sites": [["Ti", "4a", 0.2472, 0, 0], ["Ti", "4b", 0, 0.751, 0.25], ["Ge", "4b", 0, 0.4146, 0.25], ["Si", "4b", 0, 0.0873, 0.25], ["Si", "8c", 0.244, 0.1638, 0.4968]], "relaxed_in": "r²SCAN", "starting_structure": "an ordered model of a disordered alloy, made by putting other elements into a structure from the Materials Project or the Crystallography Open Database and relaxing it with the learned potential PET-OMat", "slab": {"atoms": 60, "thickness_A": 12.0, "surface_cell": {"a": 8.37, "b": 8.58, "gamma": 90.0}}}, "ground_state": {"method": "r²SCAN", "program": "dft", "energy_above_hull_meV_per_atom": 65, "magnetic_order": "none"}, "notes_on_the_results": {"notes": ["Another cut of this face gives 1.74 J/m²."]}, "run_times": {"this_property": ["The learned potential PET-OMat, first guess at the structure, which DFT may not use (12 atoms): 8 s on 4 vCPUs (Intel Xeon).", "The learned potential PET-OMat, screening and relaxations of candidate slabs, 4 runs (at most 112 atoms): from 37 s (1 face) to 4.9 min (16 faces) on 16 vCPUs, summing to 7.7 min.", "r²SCAN relaxation in a fixed cell, 4 runs (cell with vacuum, 6 steps): from 50 s (36 atoms, 40 k-points) to 92 s (60 atoms, 25 k-points) on 16 vCPUs (AMD EPYC), summing to 4.7 min.", "r²SCAN single point, 7 runs: from 21 s (12 atoms, 1,152 k-points) to 2.9 min (60 atoms, 49 k-points, cell with vacuum) on 16 vCPUs, summing to 7.8 min.", "Together these used 5.4 vCPU-hours.", "These runs were for 4 cuts of its faces together."]}}